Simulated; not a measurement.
{"formula": "Cs6CaS4", "space_group": "P6_3mc", "property": "relaxed structure and formation energy", "method": {"name": "r²SCAN+rVV10", "program": "dft"}, "notes": ["A learned potential took the relaxation's first steps, and DFT finished it. No distortion of lower symmetry was looked for, except any that an order of spins or orbitals brings, so the crystal may be unstable against one.", "The hull is built from a list of measured and predicted phases of these elements, in the same method. Most of those were relaxed by a learned potential and then loosely by DFT, which in a few left the potential's cell as it was.", "A label such as Cs1 counts that element's sites, in the structure's order.", "The formation energy is relative to bcc Cs, fcc Ca and orthorhombic S₈.", "Our list of phases has no other structure of this formula, so none was compared.", "The gap in r²SCAN+rVV10 is typically 20 to 30% too narrow, by our tests."], "values": {"formation_energy_eV_per_atom": -1.496, "energy_above_hull_meV_per_atom": 3, "cohesive_energy_eV_per_atom": 3.24, "band_gap_eV": 2.29, "gap_is_direct": true, "least_direct_gap_eV": 2.29, "density_g_per_cm3": 3.72, "volume_Å3_per_atom": 39.14, "magnetic_order": "none", "dimensions_of_bonding": 3, "is_polar": true, "nearest_neighbours_Å": {"Ca–S": 2.71, "Cs–S": 3.45}, "neighbours": {"Cs1": "4 S (3 at 3.45 and 1 at 3.57 Å) [CsS₄, with angles of 77, 104, 108 and 138°]", "Cs2": "6 S at 3.50 to 4.14 Å, 2 Ca at 3.84 and 4.14 Å and 4 Cs (2 at 3.97 and 2 at 4.10 Å) [CsS₆ octahedron, uneven bonds, angles 67 to 101°]", "Ca": "4 S (1 at 2.71 and 3 at 2.73 Å) [CaS₄ tetrahedron]", "S1": "1 Ca at 2.71 Å and 9 Cs (3 at 3.50, 3 at 3.57 and 3 at 4.14 Å)", "S2": "1 Ca at 2.73 Å and 7 Cs (3 at 3.45, 2 at 3.54 and 2 at 3.75 Å)"}, "lowest_mixture_of_other_formulas": [{"formula": "Cs2S", "space_group": "Pnma", "share_of_atoms": 0.818, "formation_energy_eV_per_atom": -1.279, "structure_is_from": "the Materials Project"}, {"formula": "CaS", "space_group": "Fm-3m", "share_of_atoms": 0.182, "formation_energy_eV_per_atom": -2.485, "structure_is_from": "the Materials Project"}], "energy_above_that_mixture_meV_per_atom": 3}, "structure": {"cell": {"a": 10.946, "c": 8.298}, "sites": [["Cs", "6c", 0.1455, 0.8545, 0], ["Cs", "6c", 0.4698, 0.5302, 0.3106], ["Ca", "2b", "1/3", "2/3", 0.7], ["S", "2b", "1/3", "2/3", 0.0263], ["S", "6c", 0.1961, 0.8039, 0.6002]], "relaxed_in": "r²SCAN+rVV10", "before_relaxation": {"source": "a calculated one from the Alexandria database", "space_group": "P6_3mc", "cell": {"a": 11.067, "c": 8.577}, "sites": [["Cs", "6c", 0.1446, 0.8554, 0], ["Cs", "6c", 0.4665, 0.5335, 0.3226], ["Ca", "2b", "1/3", "2/3", 0.7149], ["S", "2b", "1/3", "2/3", 0.0343], ["S", "6c", 0.1965, 0.8035, 0.6132]]}}, "notes_on_the_results": {"notes": ["The relaxed crystal is itself among the listed phases, one from Alexandria.", "No moments survive from a start with parallel spins.", "The band gap is direct, at Γ."], "on_the_method": {"known_error": "On compounds with a large volume per atom in our tests, it missed measured formation enthalpies by 0.06 eV per atom and volumes by 1.7% on average. Its competing phases and elements may have used any of our builds. Put on one zero, their energies agreed within 0.13 meV per atom in nine of ten, but about one magnetic run in fifty ended in another state."}}, "run_times": {"relaxation_and_ground_state": ["The learned potential PET-MAD, first guess at the structure, which DFT may not use (22 atoms): 14 s on 4 vCPUs (AMD EPYC).", "r²SCAN+rVV10 single point (22 atoms, 12 k-points, spin-polarised): 48 s on 4 vCPUs (Intel Xeon).", "r²SCAN+rVV10 relaxation, 2 runs (22 atoms): 11 s (80 k-points, 2 steps) and 19 s (12 k-points, 6 steps) on 16 vCPUs.", "r²SCAN+rVV10 single point with band energies (22 atoms, 3×3×3 k-mesh, bands at 28 k-points): 29 s on 16 vCPUs (Intel Xeon).", "r²SCAN+rVV10 single point with band energies (22 atoms, 3×3×3 k-mesh, bands at 3 k-points): 56 s on 4 vCPUs (Intel Xeon).", "Together these used 24 vCPU-minutes."]}}